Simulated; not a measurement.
{"formula": "Sr3Th2PuAs6", "space_group": "C2/m", "property": "magnetic ground state among collinear orders", "method": {"name": "r²SCAN+rVV10", "program": "dft", "known_error": "On compounds of Ce, Yb and the actinides in our tests, it told rightly whether a magnet has a net moment or is an antiferromagnet in 29 of 41, and gave moments to 30 of 43 that have no magnetic order."}, "notes": ["The moments are spins alone, and a site's is that within a sphere whose radius is about 0.4 of its atom's shortest bond.", "A label such as As1 counts that element's sites, in the structure's order.", "The values with spin–orbit coupling rest on a further run, with no atom moved and the spins started along c. All the others leave it out. A small change in an actinide's spin doesn't show that the coupling matters little.", "A partly filled 5f shell has several states in r²SCAN, and a calculation can end in one that is up to 0.1 eV per atom above the lowest, with another gap and another ranking of the magnetic orders.", "The moments on plutonium are the spins alone, without the orbital moment, which opposes the spin and is usually as large or larger. The real moments on plutonium, and their order, may be quite different, or they may vanish. With five 5f electrons plutonium's real moment is about 1 μB at most, and with six it is zero, so a larger spin here doesn't mean a larger real moment."], "caution": "Some of these results are doubtful; see the notes after them.", "structure": {"cell": {"a": 7.475, "b": 12.963, "c": 7.567, "beta": 109.28}, "sites": [["Sr", "2a", 0, 0, 0], ["Sr", "4g", 0, 0.3327, 0], ["Th", "4h", 0, 0.1665, 0.5], ["Pu", "2d", 0, 0.5, 0.5], ["As", "4i", 0.2473, 0, 0.7249], ["As", "8j", 0.2389, 0.3358, 0.7252]], "relaxed_in": "r²SCAN+rVV10", "starting_structure": "a calculated one from the Alexandria database"}, "values": {"magnetic_order": "antiferromagnetic", "kind_of_order_is_decided_in_this_method": true, "net_moment_μB_per_formula_unit": 0.0, "site_moments_μB": {"Pu": [4.44, -4.44], "As1": [0.05, -0.05], "As2": [0.05, -0.05]}, "with_spin_orbit": {"sizes_of_spin_moments_μB": {"Pu": 4.19}}, "without_it_on_the_same_k_points": {"sizes_of_spin_moments_μB": {"Pu": 4.45}}}, "ground_state": {"method": "r²SCAN+rVV10", "program": "dft", "energy_above_hull_meV_per_atom": 6}, "notes_on_the_results": {"notes": ["By their coarse meshes of k-points, the list's energies can be several meV off.", "Spins are opposed in 2/3 of the Pu–Pu pairs at 7.48 Å and in none at 7.57 Å. The spins form alternating (110) layers, 6.2 Å apart. With its spins parallel, the net moment is 4.00 μB per formula unit, which counts the spin outside the spheres too.", "This is the lowest state found from six collinear starts. The list's distances and energies, per Pu, are from rougher runs with fewer k-points, on the structure relaxed from parallel spins. With the two compared states relaxed and with the full k-points, this state lies 7.1 meV per Pu below parallel spins. The list leaves out further states, from +3.6 up.", "The ground state's band edges weren't searched for again with spin–orbit coupling, so its gap with that may be too wide.", "In r²SCAN+rVV10, a gap as narrow as this crystal's is often half the real one, or less."]}}